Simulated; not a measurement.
{"formula": "TiPd2Zn", "space_group": "I4/mmm", "property": "orbital make-up of the electronic states", "method": {"name": "r²SCAN, with Löwdin's projections of the states", "program": "our DFT code", "known_error": "In our tests on 61 crystals, our DFT code and VASP agreed within 0.05 eV on a centre and 1 point on a share nine times in ten, but another choice of orbitals often changes a share by 10 to 60% of itself, and typically moves a centre by 0.1 eV, or by 0.3 for an early metal's d and 0.7 for a metal's p."}, "notes": ["Our DFT code projects the states on free atoms' orbitals, made orthogonal by Löwdin's method, and our own script averages over energy, so counts and shares are approximate.", "A shell's centre is the mean energy of the middle 80% of its filled states, over all its element's atoms, and its marks are the means around their 10% and 90% points. Its count includes its share of the bonds, so a formally empty shell has one too.", "In our tests against measurement (in arXiv:1505.05245 and arXiv:2007.11150), r²SCAN put the d states of Zn and Cd 1.6 to 3.2 eV too high.", "Energies are from the Fermi level, and states are counted down to −12 eV, or −17 for Ti 3d and Zn 3d. A shell may have gaps between its marks, so its centre is a mean and needn't be a level. Weight in a distant band can pull a mark far out, and the centre too.", "Densities of states are of both spins, and are converged to about 5%, except beside narrow peaks and in dips. Those at the Fermi level are averaged over about 0.1 eV, so beside a steep edge they take in its tail.", "The rest of the states lies in shells that aren't named, such as most elements' outer s, or in no orbital, as between the atoms. Most metals' empty p shells aren't projected on, so their neighbours' counts and shares take in part of that weight."], "caution": "Some of these results are doubtful; see the notes after them.", "values": {"filled_shells": {"Ti 3d": {"electrons_per_atom": 2.9, "centre_eV": -2.51, "lower_mark_eV": -5.6, "upper_mark_eV": -0.5}, "Pd 4d": {"electrons_per_atom": 9.3, "centre_eV": -4.11, "lower_mark_eV": -5.7, "upper_mark_eV": -2.6}, "Zn 3d": {"electrons_per_atom": 10.0, "centre_eV": -7.79, "lower_mark_eV": -7.9, "upper_mark_eV": -7.2}}, "states_at_the_fermi_level_per_eV_per_atom": 0.32, "mean_states_per_eV_per_atom_in_ranges_from_the_fermi_level": {"−1.5 to 0 eV": 0.36, "−0.3 to 0 eV": 0.16, "0 to 0.3 eV": 1.51, "0 to 1.5 eV": 1.13}, "shares_at_the_fermi_level_percent": {"Ti 3d": 66, "Pd 4d": 18, "the rest": 16}, "states_at_the_fermi_level_per_eV_per_atom_of_its_element": {"Ti 3d": 0.84, "Pd 4d": 0.11, "Zn 3d": 0.004}}, "structure": {"cell": {"a": 3.953, "c": 7.437}, "sites": [["Ti", "2a", 0, 0, 0], ["Pd", "4d", 0, 0.5, 0.25], ["Zn", "2b", 0, 0, 0.5]], "relaxed_in": "r²SCAN", "starting_structure": "a calculated one from the Alexandria database"}, "ground_state": {"method": "r²SCAN", "program": "our DFT code", "energy_above_hull_meV_per_atom": 0, "magnetic_order": "none"}, "notes_on_the_results": {"notes": ["Averaged over about 0.1 eV, the curve that gives the ranges' means has 0.736 at its own Fermi level, so the figures at the Fermi level depend much on how the states are smeared and sampled.", "Within 1.5 eV of the Fermi level the density of states, per eV and atom and averaged over about 0.1 eV, is highest (1.59) at +0.15 eV. It stays above half of that from +0.03 to +0.42 eV. Within 1.5 eV of the Fermi level it is lowest (0.16) at −0.15 eV.", "The remaining notes are on the crystal's structure and ground state.", "Learned potentials relaxed some other structures of this formula and put them higher, and DFT didn't calculate them, so one may still be lower."]}, "run_times": {"this_property": ["Our DFT code, r²SCAN single point with density of states (4 atoms, 10×10×10 k-mesh, 19×19×19 k-mesh for the density of states): 16 s on 4 vCPUs (AMD EPYC)."]}}